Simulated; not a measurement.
{"formula": "W3CrB3", "space_group": "Cmcm", "property": "optical response and colour of a metal", "method": {"name": "r²SCAN", "program": "dft", "known_error": "In our tests on 21 metals, its reflectance near 633 nm missed the measured one by 4 percentage points in the median, but by 19 to 28 in copper, TiN and AuAl₂, and in an earlier test by 38 in VN."}, "notes": ["The spectrum is that of independent particles, without local fields or spin–orbit coupling. The free electrons' damping isn't calculated, but taken as 0.1 eV. The transitions between bands are smeared by 0.1 eV, and their lifetimes, which would smooth peaks and dips, are left out.", "A reflectance is a flat surface's at normal incidence, and the colour is that of its mirror reflection in daylight. They and ε are means over polarisations. The film is free-standing and has that mean ε, and the sunlight is AM1.5G. The sphere is far smaller than the wavelength, and a value for a range is a mean over photon energy.", "The lowest plasmon is taken as the first energy at which ε₁ rises through zero with an ε₂ under 2, or under 5 if that zero is sharp.", "The remaining notes are on the crystal's structure and ground state.", "r²SCAN puts the magnetic metals Cr, Fe and Co too low in energy beside many of their compounds, so one that has been made can seem unstable, most of all where that element is among its competing phases."], "values": {"unscreened_plasma_energy_of_free_electrons_eV": 4.37, "least_unscreened_plasma_energy_over_polarisations_eV": 4.31, "polarisation_of_plasmon_and_onset": "none, as they are those of the mean ε", "lowest_plasmon_eV": null, "interband_onset_eV": null, "reflectance_percent": {"450 nm": 50, "550 nm": 53, "633 nm": 60, "650 nm": 62}, "permittivity_at_633_nm": {"ε1": -6.2, "ε2": 20}, "interband_ε2": {"0.5 eV": 98, "0.75 eV": 83, "1 eV": 63, "1.25 eV": 46, "1.5 eV": 32, "2 eV": 19, "3 eV": 15, "5 eV": 14}, "plasmonic_quality_−ε1/ε2_at_633_nm": 0.31, "colour_CIELAB": {"L*": 78, "a*": 3, "b*": 4, "C*": 5}, "sunlight_absorbed_by_an_opaque_piece_percent": 36, "daylight_through_a_10_nm_film_percent": 24, "width_of_hyperbolic_range_eV": 0.0, "absorption_of_a_small_sphere_in_water_um2_per_um3": {"400 to 700 nm": 14, "700 to 1350 nm": 3.6}, "mean_interband_ε2_from_800_to_2500_nm": 63}, "structure": {"cell": {"a": 3.101, "b": 8.592, "c": 11.014}, "sites": [["W", "4c", 0, 0.0068, 0.25], ["W", "8f", 0, 0.2951, 0.1077], ["Cr", "4a", 0, 0, 0], ["B", "4c", 0, 0.7149, 0.25], ["B", "8f", 0, 0.404, 0.6088]], "relaxed_in": "r²SCAN", "starting_structure": "a calculated one, made by putting other elements into a structure from the Materials Project or the Crystallography Open Database and relaxing it with the learned potential PET-OMat"}, "ground_state": {"method": "r²SCAN", "program": "dft", "energy_above_hull_meV_per_atom": 26, "magnetic_order": "none"}, "notes_on_the_results": {"notes": ["The free electrons' plasma energy is 4.37 eV (4.3 along a, 4.3 along b and 4.5 along c). The mean ε₁ first rises through zero at 2.28 eV, but with an ε₂ of 18 that is too damped to count as a plasmon. The mean ε has no plasmon up to 24 eV.", "The mean ε₂ of the transitions between bands is already over 1 at 0.3 eV, the lowest energy that is looked at, so no onset is given.", "At 633 nm, depending on the polarisation, it reflects 59% along a, 61% along b and 61% along c, a contrast of 2 points.", "The absorption of a small sphere of it in water has no strong, clear peak between 0.5 and 5 eV, but rises to 34 μm² per μm³ by 5 eV. The sphere's plasmon needs ε₁ near −3.5 and a small ε₂.", "From 4.80 eV to 5.65 eV, ε₁ is negative for one polarisation and positive for another, and that is the widest of several such stretches. But to count as hyperbolic it has to be larger in size than ε₂ in both, and no such range is 0.05 eV wide. Within that stretch it comes nearest at 5.35 eV, where ε is −2.3 + 15i along a, 0.25 + 13i along b and 2.3 + 15i along c."]}, "run_times": {"this_property": ["r²SCAN single point with independent-particle optics (14 atoms, 450 k-points, 225-point k-mesh for the optics, 158 bands, k·p interpolation between the k-points): 2.9 min on 4 vCPUs (AMD EPYC)."]}}